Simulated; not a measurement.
{"material": "amorphous SiO₂/largely crystalline HfO₂ with an oxide layer of 50% Ag and 50% Mg", "family": "dipole layers between amorphous silica and largely crystalline hafnia", "design": {"dopant": "Mg", "codopant": "Ag", "share": 50}, "added_cations_1e14_per_cm2": {"Ag": 3.63, "Mg": 3.63}, "method": "Learned potentials made this structure. NEP89 quenched the two films, and PET-MAD relaxed them, and then, with every mass set to 25 u, melted the middle of the stack at 5000 K, held it at 3200 K for 4.5 ps, cooled it to 1400 K in 9 ps and then to 100 K, and relaxed it. r²SCAN at 500 eV (PAW, Γ point, dipole correction) then relaxed it for up to 12 steps, towards 0.12 eV/Å. Atoms tagged 0 stayed where the potentials put them, and those tagged 2 moved as one body. The undoped stacks' and crystalline oxides' values were calculated beforehand in the DFT code, with the same PAW files. A threshold shift is the vacuum step of a blank, which is the same stack with a layer of HfO₂, less this stack's.", "check_against_measurements": "This method missed its check: for six elements, differences between mean shifts were 0.32 V off, where 0.25 was allowed and predicting no change gives 0.44. That supports a large change's direction, and not its size. The other quantities are unchecked. No measured shift was compared for Ag.", "limits": "There is no silicon channel, gate metal or fixed charge, and the layer was put at the interface by hand. The potentials have no explicit long-range electrostatics. PET-MAD's energies favour large dipoles more than r²SCAN's do, so it probably exaggerates differences between layers. The slab's free faces can set its gap. The melt's height is fixed by an assumed volume for each oxide, which the added thickness mostly repeats.", "note": "This is one small glass. Its step scatters from glass to glass by 0.6 to 1.2 V, depending on the layer, so only the mean of many is a prediction. A state's shares are as the DFT code divides it among the atoms, and another division would give other shares.", "zero_of_the_shifts": "The blank only adds HfO₂ to HfO₂, which should shift nothing, yet its vacuum step lies 0.26 ± 0.05 V from that of the stack with no layer, for an unknown cause. So the zero of these shifts is unsure by about that much, and those from the blank were mostly more negative than the measured ones.", "threshold_shift_of_all_cells_V": {"mean": -0.776, "standard_error": 0.081, "cells": 123, "mean_from_the_stack_with_no_layer": -0.506}, "r2SCAN": {"vacuum_step_hafnia_less_silica_eV": -0.469, "slab_gap_eV": 3.416, "highest_filled_state_shares": {"O": 0.53, "Si": 0.01, "Hf": 0.02, "Ag": 0.44, "Mg": 0.0}, "lowest_empty_state_shares": {"O": 0.44, "Si": 0.02, "Hf": 0.08, "Ag": 0.42, "Mg": 0.03}, "threshold_shift_V": -0.538, "largest_force_left_eV_per_angstrom": 0.056, "dopants": {"Ag": {"effective_coordination_number": 3.37, "oxygen_bond_angstrom": 2.312, "share_of_its_oxygens_on_Si": 0.62, "share_of_its_oxygens_on_Hf": 0.56}, "Mg": {"effective_coordination_number": 3.93, "oxygen_bond_angstrom": 1.989, "share_of_its_oxygens_on_Si": 0.4, "share_of_its_oxygens_on_Hf": 0.6}}, "Si_O_Si_bridges": 41, "oxygens_on_one_Si": 14, "O_O_bonds": 0}, "structure_from_the_learned_potentials": {"cell_angstrom": [10.5, 10.5, 28.0], "elements": "O Si O Si O O O O O O Si O Si O O O O Si O Si O O O Si O O Si O O O O Si Si Si O O Si O Si O O O O O O O Si Si Si O Si O Si Si O Si O O O O Si O Si Si O O O O O O Si O O Hf O O Hf Hf Hf Hf O Hf O O Hf O Hf Hf Hf Hf O Hf O O O Hf O O Hf Hf O O O O O O O O O O O Hf Hf O O O O O Hf O Hf Hf O Hf Hf O O O Hf O O O O O O O Hf O O O O O O O Ag Mg O Ag Mg O Ag Mg O O O Ag O Mg", "tags": "01110011101001001010010001100110000011100011000111010000011110111111101121121222211212222111122112211222212212121121222121121112222112111112121111111111111111", "positions_angstrom": [[3.092, 1.121, 7.508], [0.7, 9.606, 12.609], [5.175, 6.393, 9.754], [5.401, 7.96, 10.266], [2.183, 6.984, 5.717], [3.866, 6.94, 7.757], [1.881, 2.467, 9.232], [0.045, 7.006, 10.402], [4.212, 0.581, 11.163], [9.058, 6.115, 8.426], [3.165, 9.947, 10.746], [5.565, 9.463, 7.35], [1.804, 0.98, 8.473], [0.407, 4.585, 9.39], [3.583, 2.873, 5.694], [0.832, 9.074, 6.355], [6.576, 2.058, 9.948], [8.568, 6.41, 6.916], [2.082, 10.345, 9.544], [7.041, 9.083, 7.911], [3.903, 4.361, 7.991], [10.238, 8.269, 12.599], [1.005, 6.893, 8.028], [4.42, 4.039, 6.477], [9.868, 6.897, 6.026], [5.694, 8.056, 11.86], [9.171, 2.689, 15.71], [9.535, 0.22, 5.347], [8.294, 2.97, 7.976], [9.151, 2.195, 10.425], [3.981, 8.706, 10.05], [8.001, 0.454, 5.88], [0.483, 0.132, 6.082], [3.167, 1.306, 5.903], [6.786, 10.088, 5.142], [8.024, 4.979, 6.293], [6.903, 3.416, 14.065], [5.973, 5.614, 12.419], [7.417, 5.172, 11.804], [7.524, 7.674, 7.158], [7.779, 2.079, 5.701], [0.487, 0.898, 7.529], [6.674, 8.698, 9.461], [8.294, 6.552, 11.759], [7.997, 10.326, 7.409], [5.934, 3.531, 6.683], [3.774, 6.914, 6.113], [7.905, 2.908, 9.638], [1.751, 3.896, 10.024], [2.17, 9.416, 11.937], [7.532, 3.424, 6.625], [7.918, 4.189, 13.024], [3.947, 5.738, 8.864], [5.308, 9.598, 5.753], [4.627, 8.132, 5.401], [0.841, 7.464, 6.504], [4.285, 0.281, 5.335], [7.836, 0.849, 12.343], [8.247, 3.024, 17.059], [10.371, 0.183, 11.723], [9.299, 1.402, 11.859], [4.343, 5.45, 5.649], [0.034, 6.118, 9.07], [5.418, 7.03, 13.131], [7.619, 4.382, 10.39], [5.686, 2.678, 13.304], [1.67, 3.63, 11.612], [2.818, 5.182, 9.907], [9.992, 2.352, 12.981], [1.712, 0.873, 5.27], [9.886, 6.9, 11.859], [9.942, 4.056, 15.247], [3.732, 3.041, 20.851], [8.732, 10.063, 18.703], [6.472, 4.371, 15.3], [8.932, 8.287, 22.806], [6.356, 8.909, 16.047], [10.229, 3.036, 22.434], [2.318, 8.289, 21.333], [4.981, 3.037, 22.436], [6.453, 10.037, 21.044], [3.809, 2.788, 18.658], [10.184, 1.095, 18.663], [8.982, 6.536, 20.848], [10.455, 8.903, 15.736], [8.932, 1.289, 22.806], [10.229, 6.536, 22.434], [10.23, 10.036, 22.435], [7.566, 1.287, 21.33], [6.7, 4.841, 17.272], [8.58, 9.178, 15.146], [1.212, 1.464, 17.326], [8.035, 4.799, 19.044], [8.981, 10.035, 20.848], [3.683, 8.29, 22.809], [8.932, 6.774, 18.608], [5.924, 10.432, 14.955], [3.683, 4.793, 22.81], [2.317, 4.79, 21.334], [3.514, 6.428, 18.536], [7.332, 10.253, 17.308], [0.873, 4.787, 22.856], [3.683, 1.29, 22.808], [8.933, 4.788, 22.807], [1.204, 6.539, 21.045], [1.948, 4.607, 14.632], [8.983, 3.037, 20.848], [6.126, 8.286, 22.854], [2.672, 6.092, 16.751], [6.454, 3.036, 21.045], [3.903, 6.791, 13.554], [4.98, 10.036, 22.435], [0.613, 3.959, 13.254], [0.414, 3.439, 17.739], [6.125, 1.286, 22.857], [0.857, 9.857, 14.201], [1.204, 3.037, 21.047], [1.204, 10.039, 21.046], [7.567, 4.787, 21.33], [0.546, 7.014, 15.448], [2.316, 1.288, 21.334], [0.891, 5.138, 16.577], [2.695, 8.202, 19.191], [7.566, 8.287, 21.331], [3.441, 9.901, 18.377], [7.874, 6.526, 16.953], [7.786, 1.452, 19.257], [3.732, 10.038, 20.85], [4.98, 6.536, 22.434], [6.453, 6.536, 21.043], [3.732, 6.54, 20.85], [2.828, 4.656, 19.154], [0.163, 6.049, 18.134], [0.875, 8.287, 22.858], [2.9, 2.521, 16.848], [2.35, 1.309, 19.149], [9.267, 2.928, 18.832], [1.89, 10.103, 17.016], [5.62, 3.272, 17.951], [0.875, 1.286, 22.858], [6.266, 7.541, 14.446], [6.125, 4.786, 22.856], [4.697, 8.842, 17.216], [4.759, 0.928, 18.507], [8.496, 6.56, 14.636], [5.928, 1.381, 11.717], [7.91, 2.241, 14.733], [3.913, 3.916, 13.885], [2.521, 6.582, 14.784], [9.856, 8.717, 17.716], [4.924, 1.391, 8.779], [6.472, 1.467, 17.819], [5.327, 6.019, 18.01], [10.167, 1.44, 15.919], [10.471, 5.694, 12.738], [4.364, 1.397, 15.512], [7.802, 8.332, 19.288], [7.74, 0.256, 14.202]]}, "structure_after_r2SCAN": {"cell_angstrom": [10.5, 10.5, 28.0], "elements": "O Si O Si O O O O O O Si O Si O O O O Si O Si O O O Si O O Si O O O O Si Si Si O O Si O Si O O O O O O O Si Si Si O Si O Si Si O Si O O O O Si O Si Si O O O O O O Si O O Hf O O Hf Hf Hf Hf O Hf O O Hf O Hf Hf Hf Hf O Hf O O O Hf O O Hf Hf O O O O O O O O O O O Hf Hf O O O O O Hf O Hf Hf O Hf Hf O O O Hf O O O O O O O Hf O O O O O O O Ag Mg O Ag Mg O Ag Mg O O O Ag O Mg", "tags": "01110011101001001010010001100110000011100011000111010000011110111111101121121222211212222111122112211222212212121121222121121112222112111112121111111111111111", "positions_angstrom": [[3.092, 1.121, 7.508], [0.778, 9.442, 12.499], [5.24, 6.327, 9.691], [5.458, 7.886, 10.217], [2.183, 6.984, 5.717], [3.866, 6.94, 7.757], [1.908, 2.455, 9.2], [0.105, 6.916, 10.397], [4.245, 0.463, 11.087], [9.058, 6.115, 8.426], [3.201, 9.833, 10.655], [5.565, 9.463, 7.35], [1.804, 0.98, 8.473], [0.424, 4.539, 9.297], [3.583, 2.873, 5.694], [0.832, 9.074, 6.355], [6.637, 1.885, 9.874], [8.568, 6.41, 6.916], [2.115, 10.299, 9.484], [7.041, 9.083, 7.911], [3.903, 4.361, 7.991], [10.279, 8.129, 12.575], [1.005, 6.893, 8.028], [4.42, 4.039, 6.477], [9.868, 6.897, 6.026], [5.773, 7.927, 11.8], [9.264, 2.389, 15.506], [9.535, 0.22, 5.347], [8.294, 2.97, 7.976], [9.212, 2.041, 10.317], [4.037, 8.612, 9.963], [8.001, 0.454, 5.88], [0.483, 0.132, 6.082], [3.167, 1.306, 5.903], [6.786, 10.088, 5.142], [8.024, 4.979, 6.293], [6.99, 3.159, 13.902], [6.005, 5.424, 12.267], [7.466, 5.016, 11.714], [7.524, 7.674, 7.158], [7.779, 2.079, 5.701], [0.487, 0.898, 7.529], [6.714, 8.685, 9.456], [8.332, 6.405, 11.672], [7.997, 10.326, 7.409], [5.934, 3.531, 6.683], [3.774, 6.914, 6.113], [7.943, 2.777, 9.593], [1.766, 3.89, 9.967], [2.232, 9.226, 11.818], [7.532, 3.424, 6.625], [7.99, 4.001, 12.896], [3.947, 5.738, 8.864], [5.308, 9.598, 5.753], [4.627, 8.132, 5.401], [0.841, 7.464, 6.504], [4.285, 0.281, 5.335], [7.936, 0.587, 12.173], [8.347, 2.674, 16.86], [10.461, -0.018, 11.554], [9.379, 1.188, 11.711], [4.343, 5.45, 5.649], [0.042, 6.082, 9.039], [5.47, 6.823, 12.999], [7.661, 4.244, 10.304], [5.788, 2.435, 13.115], [1.698, 3.562, 11.53], [2.808, 5.197, 9.894], [10.072, 2.122, 12.84], [1.712, 0.873, 5.27], [9.914, 6.764, 11.829], [10.037, 3.778, 15.116], [3.899, 2.657, 20.604], [8.859, 9.692, 18.461], [6.534, 4.071, 15.145], [9.1, 7.904, 22.559], [6.454, 8.611, 15.831], [10.396, 2.652, 22.187], [2.485, 7.905, 21.086], [5.148, 2.653, 22.188], [6.62, 9.653, 20.796], [3.928, 2.432, 18.408], [10.315, 0.713, 18.406], [9.149, 6.152, 20.601], [10.603, 8.572, 15.521], [9.099, 0.906, 22.558], [10.396, 6.152, 22.186], [10.398, 9.652, 22.188], [7.734, 0.903, 21.083], [6.838, 4.506, 17.103], [8.709, 8.852, 14.955], [1.325, 1.103, 17.078], [8.197, 4.43, 18.829], [9.148, 9.652, 20.601], [3.851, 7.906, 22.562], [9.111, 6.416, 18.38], [6.045, 10.121, 14.713], [3.85, 4.41, 22.563], [2.484, 4.406, 21.087], [3.689, 6.078, 18.333], [7.459, 9.921, 17.073], [1.041, 4.403, 22.609], [3.85, 0.906, 22.561], [9.1, 4.404, 22.559], [1.371, 6.155, 20.798], [2.052, 4.29, 14.447], [9.15, 2.653, 20.6], [6.293, 7.902, 22.607], [2.877, 5.701, 16.549], [6.622, 2.652, 20.798], [3.947, 6.651, 13.372], [5.148, 9.652, 22.188], [0.608, 3.776, 13.151], [0.554, 3.076, 17.558], [6.292, 0.903, 22.609], [0.969, 9.718, 14.074], [1.371, 2.653, 20.799], [1.371, 9.655, 20.799], [7.735, 4.403, 21.083], [0.752, 6.715, 15.29], [2.483, 0.904, 21.087], [1.089, 4.763, 16.438], [2.837, 7.835, 18.953], [7.734, 7.904, 21.084], [3.546, 9.544, 18.139], [8.078, 6.116, 16.733], [7.921, 1.077, 19.018], [3.899, 9.654, 20.603], [5.147, 6.152, 22.187], [6.62, 6.152, 20.796], [3.9, 6.156, 20.603], [2.974, 4.291, 18.906], [0.365, 5.72, 17.95], [1.042, 7.903, 22.611], [2.986, 2.213, 16.597], [2.481, 0.934, 18.89], [9.398, 2.548, 18.604], [1.991, 9.737, 16.769], [5.738, 2.933, 17.756], [1.042, 0.902, 22.611], [6.362, 7.219, 14.311], [6.292, 4.402, 22.609], [4.789, 8.498, 16.965], [4.873, 0.567, 18.197], [8.649, 6.304, 14.496], [6.02, 1.123, 11.607], [8.003, 1.971, 14.523], [3.937, 3.434, 13.749], [2.648, 6.264, 14.624], [9.995, 8.358, 17.48], [4.886, 1.445, 8.775], [6.606, 1.137, 17.581], [5.522, 5.73, 17.847], [10.263, 1.148, 15.7], [10.483, 5.545, 12.696], [4.437, 1.021, 15.284], [7.946, 7.956, 19.036], [7.888, -0.057, 14.022]]}, "run_times": ["melt and quench of 2 cells with the learned potential PET-MAD, 64 runs (158 atoms): 2,712 to 5,168 s each on 4 vCPUs (AMD EPYC, Intel Xeon).", "r²SCAN relaxation, 124 runs (158 atoms): 103 to 993 s each on 16 vCPUs (AMD EPYC, Intel Xeon).", "HSE06 single point, 3 runs (158 atoms): 887 to 1,082 s each on 16 vCPUs (Intel Xeon)."]}